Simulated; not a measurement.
{"series": "Loss of SiMe3 from M(SiMe3)(OMe)3 as a radical, in the gas", "what_changes": "the central atom, M", "about": "These values are gathered from the members' own records, and the series may have further members that aren't given here. A pair of members is compared in the methods that have both. The methods disagree on it if two put it in opposite orders, each by more than any stated margin, and it's otherwise too close to tell if one is within that margin. Signs are counted likewise. A percentage is null where the mean size is within the margin. Agreement between methods doesn't show that they're right.", "quantities": [{"quantity": "the reaction's enthalpy at 298 K, in kJ/mol", "methods_and_checks": [{"for": ["Ti(SiMe3)(OMe)3", "Zr(SiMe3)(OMe)3", "Hf(SiMe3)(OMe)3"], "about": "Single points, in Gaussian bases, on PBE0-D3(BJ) structures, with shared vibrational and spin–orbit terms. CCSD(T) is in a triple-zeta basis, with MP2's correction to quadruple zeta. A member may never have been made. The check that follows covers only the members that are marked as within it. On 30 measured transition metals' bond enthalpies (nearly all to F, Cl or methyl, and none of them to Zr or Hf), ωB97M-V is off by a mean of 18 kJ/mol (4.8%), and passes the marks that were set beforehand."}, {"for": ["Si(SiMe3)(OMe)3"], "about": "Single points, in Gaussian bases, on PBE0-D3(BJ) structures, with shared vibrational and spin–orbit terms. CCSD(T) is in a triple-zeta basis, with MP2's correction to quadruple zeta. A member may never have been made. The check that follows covers only the members that are marked as within it. On 36 measured main-group bond enthalpies (nearly all to H, halogens or alkyls, and none of them to Ga or In), ωB97M-V is off by a mean of 10 kJ/mol (3.1%), and passes the marks that were set beforehand."}], "members": [{"member": "Ti(SiMe3)(OMe)3", "ωB97M-V": 192.2, "PBE0-D3(BJ)": 189.2, "r²SCAN-D4": 195.7, "ωB97M(2)": 202.7, "CCSD(T)": 207.7}, {"member": "Zr(SiMe3)(OMe)3", "ωB97M-V": 246.6, "PBE0-D3(BJ)": 234.6, "r²SCAN-D4": 221.9, "ωB97M(2)": 243.2, "CCSD(T)": 246.4}, {"member": "Hf(SiMe3)(OMe)3", "ωB97M-V": 270.6, "PBE0-D3(BJ)": 254.7, "r²SCAN-D4": 241.6, "ωB97M(2)": 266.5, "CCSD(T)": 266.8}, {"member": "Si(SiMe3)(OMe)3", "note": "It's within the check.", "ωB97M-V": 350.5, "PBE0-D3(BJ)": 328.7, "r²SCAN-D4": 311.9, "ωB97M(2)": 343.6, "CCSD(T)": 343.0}], "agreement": {"margin": 4.0, "all methods": {"on_each_member's_sign": {"agree": 4, "disagree": 0}, "on_each_pair's_order": {"agree": 6, "disagree": 0}}, "PBE0-D3(BJ) against ωB97M-V": {"on_each_member's_sign": {"agree": 4, "disagree": 0}, "on_each_pair's_order": {"agree": 6, "disagree": 0}, "mean_difference": -13.2, "mean_absolute_difference_as_percent_of_the_mean_size": 5.0, "mean_absolute_difference_in_changes_between_members_as_percent_of_their_mean_size": 12.1}, "r²SCAN-D4 against ωB97M-V": {"on_each_member's_sign": {"agree": 4, "disagree": 0}, "on_each_pair's_order": {"agree": 6, "disagree": 0}, "mean_difference": -22.2, "mean_absolute_difference_as_percent_of_the_mean_size": 9.0, "mean_absolute_difference_in_changes_between_members_as_percent_of_their_mean_size": 26.2}, "ωB97M(2) against ωB97M-V": {"on_each_member's_sign": {"agree": 4, "disagree": 0}, "on_each_pair's_order": {"agree": 6, "disagree": 0}, "mean_difference": -0.975, "mean_absolute_difference_as_percent_of_the_mean_size": 2.3, "mean_absolute_difference_in_changes_between_members_as_percent_of_their_mean_size": 10.6}, "CCSD(T) against ωB97M-V": {"on_each_member's_sign": {"agree": 4, "disagree": 0}, "on_each_pair's_order": {"agree": 6, "disagree": 0}, "mean_difference": 1.0, "mean_absolute_difference_as_percent_of_the_mean_size": 2.5, "mean_absolute_difference_in_changes_between_members_as_percent_of_their_mean_size": 14.6}}}, {"quantity": "the length of the bond that breaks, in Å", "methods_and_checks": ["Relaxed in PBE0-D3(BJ), in the DFT code. On 33 measured gas-phase bond lengths, PBE0-D3(BJ) is off by a mean of 0.009 Å (0.5%), and passes the marks that were set beforehand."], "members": [{"member": "Ti(SiMe3)(OMe)3", "PBE0-D3(BJ)": 2.571}, {"member": "Zr(SiMe3)(OMe)3", "PBE0-D3(BJ)": 2.766}, {"member": "Hf(SiMe3)(OMe)3", "PBE0-D3(BJ)": 2.746}, {"member": "Si(SiMe3)(OMe)3", "PBE0-D3(BJ)": 2.343}]}]}